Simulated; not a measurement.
{"formula": "CsTl2UCl6", "space_group": "R3", "property": "refractive index and optical absorption", "method": {"name": "r²SCAN+U by independent particles, moved to HSE06's gap, without excitons, local fields, phonons or spin–orbit coupling", "program": "dft", "known_error": "We have no test on magnets, and in our tests on 54 other crystals with direct gaps over 1.2 eV, it missed the refractive index measured below the gap by 3% on average."}, "notes": ["In a magnet one shift for all transitions is crude, and those within an ion's own shell, which colour many such crystals, are missing. With Tl and uranium, spin–orbit coupling could lower the edge by anything from almost nothing to about 1.2 eV, and no value from this spectrum is corrected for that. If p, d or f levels of Tl and uranium form a band edge, spin–orbit coupling mixes them, which can brighten a weak or forbidden transition, though not one that parity forbids. r²SCAN+U misplaces the f levels of uranium, so the transitions from or to them are unreliable.", "Spin–orbit coupling, which is left out, splits a partly filled f shell, and may change the gap and this spectrum markedly.", "The onsets share the error of HSE06's gap. We have no test on such magnets, and in our tests on four magnetic dioxides of actinides HSE06 missed the measured gap by 0.3 eV on average.", "Coordinates of k are in the reciprocal axes of the conventional cell.", "The remaining notes are on the crystal's structure and ground state.", "The ground state's moments on uranium are the spins alone, without the orbital moments that spin–orbit coupling brings. The real moments on uranium, and their order, may be quite different, or they may vanish.", "In our tests on UO₂, CeO₂ and CeF₃, the gap in r²SCAN+U was about 1 to 3 eV too narrow (against the measured gaps in Chen and Kaltsoyannis, J. Phys. Chem. C 126, 11426, 2022; Lukens et al., Chemical Science, 2023; and Itoh et al., Journal of Luminescence, 2009).", "With spin–orbit coupling a gap in r²SCAN+U is usually too narrow, so it needn't be nearer the real one than the gap without.", "r²SCAN+U can choose the wrong magnetic order, or give one to a crystal that really has none."], "caution": "The crystal's structure or ground state is in some doubt; see the notes after the results.", "structure": {"cell": {"a": 8.047, "c": 20.438}, "sites": [["Cs", "3a", 0, 0, 0], ["Tl", "3a", 0, 0, 0.2083], ["Tl", "3a", 0, 0, 0.7233], ["U", "3a", 0, 0, 0.5165], ["Cl", "9b", 0.0544, 0.3552, 0.114], ["Cl", "9b", 0.0844, 0.6944, 0.2719]], "relaxed_in": "r²SCAN+U (U = 1 eV on uranium)", "starting_structure": "a calculated one from the Alexandria database"}, "values": {"refractive_index_at_long_wavelengths": 1.76, "electronic_permittivity": 3.1, "refractive_index_at_589_nm": 1.81, "refractive_index_at_589_nm_by_polarisation": {"across c": 1.82, "along c": 1.8}, "birefringence_at_long_wavelengths": 0.013, "birefringence_at_589_nm": 0.013, "abbe_number": 17, "onset_of_direct_absorption_at_1_per_μm_eV": 2.94, "onset_above_band_gap_eV": 0.09, "onset_of_direct_absorption_at_10_per_μm_eV": 3.61, "direct_absorption_at_589_nm_per_μm": 0, "efficiency_of_an_ideal_solar_cell_0.5_μm_thick_by_direct_absorption_percent": 5.1}, "ground_state": {"method": "r²SCAN+U", "program": "dft", "energy_above_hull_meV_per_atom": 43, "magnetic_order": "ferromagnetic", "kind_of_order_is_decided_in_this_method": false}, "notes_on_the_results": {"notes": ["Every transition is moved up by 0.55 eV, which makes the least direct gap 2.88 eV, as in HSE06. The band gap in HSE06 is 2.85 eV, and without phonons nothing is absorbed between the two.", "The transition across r²SCAN+U's least direct gap, at the zone-boundary point k = (0, 0.5, 1), is weak: its Kane energy 2|p|²/m is 0.02 eV, as a mean over polarisations (0.00 across c and 0.05 along c). That is summed over the 3 transitions within about 0.03 eV of the lowest. The first transition at that point whose mean Kane energy is 1 eV or more lies 2.69 eV higher.", "The polarisations' onsets lie close together: their spread, from where one reaches 1 per μm to where all do, is 0.05 eV.", "Up to 10 eV, the mean ε₂, smoothed by 0.1 eV, has peaks of 0.77 at 3.6 eV, 3.3 at 5.9 eV and 5.0 at 6.8 eV.", "Sunlight (AM1.5G) offers 2.7 mA/cm² above the band gap of 2.85 eV, of which a film 500 nm thick on a mirror, with no reflection at its front, absorbs 2.2. With only the radiative loss of a perfect absorber with that gap, a film's efficiency would be 5.1%.", "The remaining notes are on the crystal's structure and ground state.", "The magnetic order is undecided, since the lowest states are too close to rank with confidence. The spins lie 8.0 Å or more apart and hardly couple, so they would be paramagnetic at all but the lowest temperatures."]}, "run_times": {"this_property": ["HSE06 single point with band energies, 2 runs (10 atoms, 25 k-points, bands at 3 k-points, spin-polarised): 3.1 to 3.4 min each on 16 vCPUs (AMD EPYC).", "PBEsol+U single point, 3 runs (10 atoms, 2×2×2 k-mesh, spin-polarised): 11 to 97 s each on 4 vCPUs (Intel Xeon), summing to 2.2 min.", "PBEsol+U search for the lowest filling of the orbitals (10 atoms, 2×2×2 k-mesh, spin-polarised, light settings): 7.1 min on 4 vCPUs (Intel Xeon).", "r²SCAN+U single point with independent-particle optics, 2 runs (10 atoms, 128 k-points, spin-polarised): 2.0 min (1 k-point for the optics, 34 empty bands) and 9.7 min (77 empty bands, k·p interpolation between the k-points) on 16 vCPUs (Intel Xeon).", "Together these used 5.5 vCPU-hours."]}}